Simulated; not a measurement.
{"material": "amorphous Hf₇₂W₂₈ oxide", "family": "optical oxide films and glasses", "design": {"base": "Hf", "second": "W", "second_percent": 28, "third": null, "third_percent": 0, "fourth": null, "fourth_percent": 0}, "nominal_atomic_percent": {"Hf": 21.95, "O": 69.51, "W": 8.54}, "method": "One cell of this glass, which learned potentials quenched from the melt and DFT then relaxed. One cell's values scatter about the glass's. Springs kept the hot anions from pairing. So fast a quench leaves more disorder than a real glass has, and the composition may really crystallise or unmix. VASP then calculated the cells in r²SCAN+rVV10 at one k-point, without spin. A cell counts as relaxed if no force is over 0.15 eV/Å. A learned potential proposes how the ions follow a strain or a field, and directions in which it slides are pinned. That can leave one cell's modulus a fifth too high. The moduli are Voigt's averages, an upper bound. Neighbours are counted within 1.32 times the cation's usual distance to its three nearest anions, and their means are over the cations. The mean bond length averages each kind of bond's median. The formation energy is from the elements' crystals and molecules, whose runs had their own cutoff and k-meshes, with no correction. The electrons' responses are plain r²SCAN's. The spectrum is of independent electrons on a finer mesh, with the empty bands raised by HSE06's shift. Tauc's line is fitted where α is 30,000 to 200,000 per cm, and no gap is given where it ends well below the cells' lowest transitions. The index is at 633 nm, from ε∞ in a finite field, with that spectrum's dispersion.", "check_against_measurements": {"summary": "Against measurements on dense films and bulk glasses of oxides and oxynitrides, this method's mean error, and its root-mean-square error in a change, were: density 1% low and 5% (45 cases); Young's modulus 18% low and 21% (29 cases); index 1% high and 3% (34 cases); dielectric constant κ 3% low and 37% (76 cases); Tauc gap 13% low and 23% (31 cases, and 1 with no value). Over amorphous materials of all sorts, they were 1% high and 2% for 50 bond lengths, and 1% high and 13% for 53 coordination numbers. No formation energy or thermal conductivity was compared.", "properties": {"density": {"bar": "met", "least_change_taken_as_resolved": "12%"}, "Young's modulus": {"bar": "missed, with an error in a change of 21% (23% among films), against a bar of 11% and 64% for predicting no change", "least_change_taken_as_resolved": "26%"}, "refractive index": {"bar": "missed, with an error in a change of 4.1% among films, against a bar of 3.5% and 19% for predicting no change", "least_change_taken_as_resolved": "7%"}, "dielectric constant κ": {"bar": "missed, with an error in a change of 37% (45% among films), against a bar of 15% and 90% for predicting no change", "least_change_taken_as_resolved": "57%"}, "Tauc gap": {"bar": "missed, with an error in a change of 23%, against a bar of 9% and 39% for predicting no change", "least_change_taken_as_resolved": "26%"}, "mean bond length": {"bar": "missed, with an error in a change of 2.7% among films, against a bar of 2% and 22% for predicting no change", "least_change_taken_as_resolved": "4%"}, "mean coordination number": {"bar": "missed, with an error in a change of 13% (15% among films), against a bar of 10% and 69% for predicting no change", "least_change_taken_as_resolved": "17%"}}}, "atoms_in_the_cell": {"Hf": 22, "O": 68, "W": 8}, "density_g_per_cm3": 8.83, "youngs_modulus_gpa": 145.385, "mean_coordination": 6.367, "mean_bond_length_angstrom": 2.058, "formation_energy_ev_per_atom": -3.235, "static_dielectric_constant": 20.413, "refractive_index": 2.15, "tauc_gap_ev": 4.201, "bulk_modulus_gpa": 119.819, "shear_modulus_gpa": 56.013, "electronic_dielectric_constant": 4.428, "hse06_gap_between_levels_at_gamma_ev": 4.117, "failures": [], "structure_from_the_learned_potential": {"cubic_cell_side_angstrom": 10.837, "positions_angstrom": {"Hf": [[6.002, 6.042, 4.299], [10.306, 10.708, 4.349], [9.928, 6.221, 5.169], [0.723, 2.836, 2.918], [9.054, 4.89, 2.448], [1.542, 4.96, 7.612], [1.211, 1.695, 6.461], [8.822, 0.059, 7.894], [2.656, 7.384, 9.933], [0.9, 8.586, 7.021], [7.201, 9.509, 5.204], [3.739, 4.056, 5.287], [2.569, 7.203, 4.652], [0.455, 4.409, 10.477], [6.249, 9.068, 9.275], [3.176, 4.881, 2.106], [6.511, 2.181, 9.598], [8.598, 7.491, 7.732], [4.795, 7.037, 7.236], [7.751, 9.512, 1.879], [3.959, 4.235, 9.812], [7.136, 2.74, 4.32]], "O": [[8.093, 3.099, 2.662], [6.626, 7.177, 8.138], [9.98, 3.787, 9.04], [1.127, 5.998, 9.465], [8.563, 2.927, 5.648], [9.81, 0.842, 10.528], [2.705, 0.643, 10.695], [2.15, 1.537, 2.072], [0.708, 10.29, 5.898], [2.292, 5.509, 5.818], [8.678, 7.683, 5.712], [0.039, 6.604, 7.101], [8.708, 9.609, 3.653], [6.735, 0.795, 4.43], [7.714, 0.559, 1.542], [1.082, 8.03, 0.518], [7.254, 0.147, 9.29], [6.19, 8.96, 0.602], [5.608, 4.015, 4.028], [7.938, 5.45, 4.098], [0.657, 7.626, 5.0], [4.22, 10.427, 1.842], [10.125, 3.342, 1.206], [3.076, 7.994, 6.418], [3.619, 8.168, 0.777], [1.822, 8.663, 8.713], [0.41, 1.717, 4.629], [5.526, 6.876, 2.425], [0.507, 9.353, 2.948], [4.498, 7.942, 9.119], [4.333, 2.326, 8.707], [10.263, 1.514, 7.485], [1.953, 3.605, 9.372], [6.292, 9.226, 3.209], [8.135, 8.34, 9.84], [2.194, 0.601, 7.942], [5.872, 4.074, 9.607], [9.926, 9.137, 7.946], [1.739, 6.68, 2.67], [10.138, 1.157, 2.535], [5.213, 10.184, 5.734], [7.901, 2.298, 8.044], [2.595, 3.205, 6.742], [10.488, 4.437, 3.77], [8.774, 5.166, 6.912], [7.669, 5.947, 0.954], [10.275, 5.979, 0.847], [3.463, 5.684, 8.356], [2.97, 0.932, 5.28], [3.66, 8.531, 3.523], [7.861, 2.724, 0.064], [3.87, 5.775, 3.88], [4.62, 1.627, 3.185], [2.532, 3.592, 3.685], [0.178, 3.702, 6.614], [4.709, 10.388, 8.688], [1.465, 4.208, 1.424], [5.149, 2.341, 5.878], [8.822, 10.77, 5.837], [9.162, 6.162, 9.296], [7.373, 9.375, 7.365], [5.945, 7.678, 5.481], [3.982, 3.294, 1.052], [9.853, 6.833, 3.149], [9.367, 8.366, 1.2], [3.457, 5.702, 0.257], [5.141, 1.278, 0.046], [5.102, 5.358, 6.151]], "W": [[3.51, 0.77, 9.106], [3.844, 1.314, 1.48], [4.713, 0.873, 4.945], [9.07, 1.692, 1.001], [0.359, 7.789, 2.124], [8.804, 6.915, 0.019], [4.758, 8.521, 2.078], [9.254, 3.431, 7.334]]}}, "structure_relaxed_by_dft": {"cubic_cell_side_angstrom": 10.684, "positions_angstrom": {"Hf": [[5.943, 6.124, 4.21], [10.199, 10.607, 4.233], [9.796, 6.04, 4.993], [0.804, 2.817, 2.738], [8.838, 4.733, 2.353], [1.469, 4.985, 7.475], [1.231, 1.758, 6.322], [8.694, 0.154, 7.847], [2.586, 7.312, 9.943], [0.989, 8.644, 7.132], [7.18, 9.345, 5.107], [3.806, 3.95, 5.188], [2.519, 7.09, 4.7], [0.41, 4.394, 10.327], [6.119, 8.95, 9.183], [3.29, 4.955, 2.106], [6.324, 2.11, 9.411], [8.52, 7.442, 7.459], [4.797, 6.826, 7.264], [7.66, 9.225, 1.772], [3.764, 4.041, 9.607], [6.836, 2.587, 4.158]], "O": [[7.955, 2.938, 2.564], [6.608, 7.121, 8.206], [9.723, 3.871, 8.857], [1.058, 6.061, 9.288], [8.236, 2.951, 5.525], [9.565, 0.815, 10.095], [3.119, 0.09, 0.092], [2.206, 1.567, 1.876], [0.724, 10.132, 5.84], [2.212, 5.364, 5.682], [8.567, 7.646, 5.481], [0.09, 6.713, 6.912], [8.626, 9.564, 3.5], [6.613, 0.558, 4.158], [7.665, 0.439, 1.409], [1.036, 7.805, 0.63], [7.018, 0.151, 9.118], [5.805, 9.102, 0.765], [5.572, 4.124, 3.822], [7.846, 5.423, 4.012], [0.58, 7.506, 4.608], [4.339, 10.439, 2.65], [10.014, 3.265, 1.105], [2.909, 7.814, 6.56], [3.374, 8.261, 0.934], [2.037, 9.016, 8.828], [0.425, 1.741, 4.483], [5.048, 6.588, 2.161], [0.671, 9.387, 2.914], [4.43, 7.772, 9.15], [4.036, 1.877, 9.001], [10.06, 1.642, 7.264], [1.783, 3.588, 9.11], [6.435, 8.397, 3.222], [7.806, 8.431, 10.286], [1.789, 0.719, 7.993], [5.629, 3.937, 9.104], [9.811, 9.048, 7.982], [1.864, 6.531, 2.66], [10.07, 1.124, 2.333], [5.137, 9.942, 5.58], [7.767, 2.233, 7.923], [2.638, 3.135, 6.66], [10.343, 4.385, 3.638], [8.646, 5.227, 6.739], [7.51, 5.928, 1.011], [10.068, 5.791, 0.829], [3.373, 5.547, 8.197], [2.883, 0.826, 5.108], [3.7, 8.395, 3.726], [7.72, 2.732, 10.679], [3.867, 5.75, 3.987], [4.797, 1.989, 3.041], [2.571, 3.597, 3.569], [0.127, 3.778, 6.398], [4.588, 10.089, 8.25], [1.555, 4.2, 1.309], [5.064, 2.157, 5.479], [8.728, 10.638, 5.764], [9.011, 6.326, 9.135], [7.34, 9.237, 7.3], [5.853, 7.562, 5.627], [3.992, 3.282, 0.944], [9.646, 6.728, 3.027], [9.427, 8.283, 1.241], [3.422, 5.65, 0.164], [5.404, 1.234, 0.374], [5.154, 5.208, 6.109]], "W": [[3.193, 0.219, 8.99], [3.997, 1.402, 1.502], [4.557, 0.574, 4.549], [8.927, 1.619, 0.851], [0.426, 7.715, 2.326], [8.715, 6.869, 0.096], [4.631, 8.393, 2.144], [9.062, 3.42, 7.157]]}}, "run_times": ["melt and quench on the learned potential PET-MAD-S 1.6 (with VASP's single points, to correct its pressure), 6 runs (98 to 102 atoms): 6,976 to 23,292 s each on 4 vCPUs (AMD EPYC).", "r²SCAN+rVV10 relaxation in VASP, 6 runs (98 to 102 atoms): 517 to 1,484 s each on 16 vCPUs (AMD EPYC).", "r²SCAN response to a field in VASP, 4 runs (98 to 102 atoms): 2,393 to 4,867 s each on 16 vCPUs (AMD EPYC, Intel Xeon).", "r²SCAN response to a field in VASP (again, by damped steps, as the Born charges had missed their sum rule) (102 atoms): 4,271 s on 16 vCPUs (AMD EPYC).", "r²SCAN+rVV10 force constants in VASP, 4 runs (98 to 102 atoms): 659 to 1,352 s each on 16 vCPUs (AMD EPYC, Intel Xeon).", "r²SCAN+rVV10 elastic constants in VASP, 6 runs (98 to 102 atoms): 1,115 to 2,015 s each on 16 vCPUs (AMD EPYC, Intel Xeon).", "HSE06 levels in VASP, 4 runs (98 to 102 atoms): 232 to 283 s each on 16 vCPUs (AMD EPYC).", "r²SCAN optical spectrum in VASP, 4 runs (98 to 102 atoms): 657 to 1,189 s each on 16 vCPUs (AMD EPYC)."]}